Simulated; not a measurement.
{"formula": "MgVF5", "space_group": "C2/c", "property": "effective masses", "method": {"name": "r²SCAN+U without spin–orbit coupling or phonons, as the bare bands' conductivity masses, averaged over each edge's carriers at 300 K", "program": "The DFT code and BoltzTraP2 26.3.1"}, "notes": ["A carrier's mass is the harmonic mean over directions.", "The distance to the next band is the least at one k-point, among the states within 0.1 eV of the edge.", "The moments are held in their order, which a real crystal may have lost at 300 K. Another order, even of nearly the same energy, can halve or double a heavy mass.", "Values are capped at 50 mₑ. A heavier mass is only rough, and the interpolation's noise can make it far too light.", "These masses can depend strongly on the U, and with the same U two codes differed by a quarter in one of our tests. Real carriers in such a crystal may hop as small polarons, which are left out.", "Coordinates of k are in the reciprocal axes of the conventional cell.", "The remaining notes are on the crystal's structure and ground state.", "In our tests on five chlorides and bromides, the gap in r²SCAN with a U was up to 1.5 eV too narrow. We have tested no fluoride, whose gap may be several eV too narrow.", "r²SCAN+U can choose the wrong magnetic order, or give one to a crystal that really has none."], "caution": "Some of these results are doubtful; see the notes after them.", "structure": {"cell": {"a": 8.49, "b": 6.101, "c": 7.415, "beta": 116.45}, "sites": [["Mg", "4e", 0, 0.4689, 0.25], ["V", "4a", 0, 0, 0], ["F", "4e", 0, 0.1285, 0.25], ["F", "8f", 0.021, 0.3039, 0.9511], ["F", "8f", 0.2474, 0.035, 0.6355]], "relaxed_in": "r²SCAN+U (U = 1 eV on V)", "starting_structure": "a calculated one from the Materials Project"}, "values": {"electron_mass_mₑ": 31, "electron_masses_by_direction_mₑ": {"along a": 19, "along b": 23, "normal to the ab plane": "over 50"}, "electron_density_of_states_mass_mₑ": 20, "effective_density_of_conduction_states_at_300_K_per_cm3": 2.2e+21, "conduction_bottom_at": "zone-boundary point k = (0.5, 0.5, 0)", "distance_to_the_next_conduction_band_of_its_spin_eV": 1.18, "hole_mass_mₑ": "over 50", "hole_masses_by_direction_mₑ": {"at 6° from a": "over 50", "along b": "over 50", "at 6° from the normal to the ab plane": "over 50"}, "hole_density_of_states_mass_mₑ": 38, "effective_density_of_valence_states_at_300_K_per_cm3": 5.8e+21, "valence_top_at": "zone-boundary point k = (0.5, 0.5, 0)", "distance_to_the_next_valence_band_of_its_spin_eV": 0.21}, "ground_state": {"method": "r²SCAN+U", "program": "dft", "energy_above_hull_meV_per_atom": 36, "magnetic_order": "antiferromagnetic"}, "notes_on_the_results": {"notes": ["Electrons, whose edge lies at the zone-boundary point k = (0.5, 0.5, 0): 19.1 mₑ along a, 23.3 along b and 1600 normal to the ab plane, with a harmonic mean of 31.3. Their density-of-states mass, with all bands and valleys, is 19.8 mₑ. At the edge's own wavevector, the next band of its spin lies 1.33 eV higher. Among the states within 0.1 eV of the edge, that vertical distance falls to about 1.18 eV.", "The valence band comes within 0.02 eV of its top at the zone-boundary point k = (0.5, 0.5, 0) too.", "Holes, whose edge lies at the zone-boundary point k = (0.5, 0.5, 0): 110 mₑ at 6° from a, 220 along b and 440 at 6° from the normal to the ab plane, with a harmonic mean of 190. Their band comes within 0.02 eV of that edge at the zone-boundary point k = (0.5, 0.5, 0), where the gap counts as direct. Their density-of-states mass, with all bands and valleys, is 37.7 mₑ. At the edge's own wavevector, the next band of its spin lies 0.29 eV lower. Among the states within 0.1 eV of the edge, that vertical distance falls to about 0.21 eV.", "The gap of these bands, 1.94 eV, is well under HSE06's, 3.72, but HSE06 can overstate the gaps of such compounds, so either may be the nearer."], "on_the_method": {"known_error": "We have no test on magnets or on bands as narrow as its electrons' and holes', whose masses depend strongly on the functional and the U, and whose real carriers often hop as small polarons."}}, "run_times": {"this_property": ["r²SCAN+U single point with band energies, 4 runs (14 atoms, 245 k-points, spin-polarised): from 19 s (bands at 32 k-points) to 31 s (bands at 320 k-points) on 16 vCPUs (AMD EPYC), summing to 1.8 min.", "BoltzTraP2, band interpolation and Boltzmann transport (14 atoms, 6 bands, 162 irreducible k-points): 6 s on 4 vCPUs (Intel Xeon).", "Together these used 29 vCPU-minutes."]}}